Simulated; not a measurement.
{"formula": "Ba8NiAgAu2", "space_group": "P2/m", "property": "orbital make-up of the electronic states", "method": {"name": "r²SCAN, with Löwdin's projections of the states", "program": "our DFT code", "known_error": "In our tests on 61 crystals, our DFT code and VASP agreed within 0.05 eV on a centre and 1 point on a share nine times in ten, but another choice of orbitals often changes a share by 10 to 60% of itself, and typically moves a centre by 0.1 eV, or by 0.3 for an early metal's d and 0.7 for a metal's p."}, "notes": ["Our DFT code projects the states on free atoms' orbitals, made orthogonal by Löwdin's method, and our own script averages over energy, so counts and shares are approximate.", "A shell's centre is the mean energy of the middle 80% of its filled states, over all its element's atoms, and its marks are the means around their 10% and 90% points. Its count includes its share of the bonds, so a formally empty shell has one too.", "Energies are from the Fermi level, and states are counted down to −12 eV, or −17 for Ba 5p. A shell may have gaps between its marks, so its centre is a mean and needn't be a level. Weight in a distant band can pull a mark far out, and the centre too.", "Densities of states are of both spins, and are converged to about 5%, except beside narrow peaks and in dips. Those at the Fermi level are averaged over about 0.1 eV, so beside a steep edge they take in its tail.", "The rest of the states lies in shells that aren't named, such as most elements' outer s, or in no orbital, as between the atoms. Most metals' empty p shells aren't projected on, so their neighbours' counts and shares take in part of that weight.", "The empty d shell of Ba is projected on for the shares, and not for the counts.", "The d shell of Ba is wide enough to take in part of the neighbours' states, so its weight at the Fermi level can be too high.", "These states are calculated without spin–orbit coupling, which would split Au 5d and Ba 5p."], "values": {"filled_shells": {"Ba 5p": {"electrons_per_atom": 6.0, "centre_eV": -14.57, "lower_mark_eV": -14.8, "upper_mark_eV": -14.4}, "Ni 3d": {"electrons_per_atom": 9.2, "centre_eV": -1.46, "lower_mark_eV": -1.5, "upper_mark_eV": -1.4}, "Ag 4d": {"electrons_per_atom": 9.9, "centre_eV": -5.23, "lower_mark_eV": -5.3, "upper_mark_eV": -5.2}, "Au 5d": {"electrons_per_atom": 9.8, "centre_eV": -4.89, "lower_mark_eV": -5.0, "upper_mark_eV": -4.8}}, "states_at_the_fermi_level_per_eV_per_atom": 0.8, "mean_states_per_eV_per_atom_in_ranges_from_the_fermi_level": {"−1.5 to 0 eV": 1.04, "−0.3 to 0 eV": 0.6, "0 to 0.3 eV": 0.93, "0 to 1.5 eV": 1.54}, "shares_at_the_fermi_level_percent": {"Ba 5d": 64, "Ni 3d": 1, "the rest": 34}, "states_at_the_fermi_level_per_eV_per_atom_of_its_element": {"Ba 5d": 0.76, "Ni 3d": 0.14, "Ag 4d": 0.014, "Au 5d": 0.023}}, "structure": {"cell": {"a": 7.653, "b": 9.635, "c": 7.809, "beta": 90.44}, "sites": [["Ba", "2m", 0.2717, 0, 0.6936], ["Ba", "2n", 0.2861, 0.5, 0.6771], ["Ba", "4o", 0.2142, 0.2335, 0.1802], ["Ni", "1a", 0, 0, 0], ["Ag", "1b", 0, 0.5, 0], ["Au", "2l", 0.5, 0.245, 0.5]], "relaxed_in": "r²SCAN", "starting_structure": "a calculated one from the Alexandria database"}, "ground_state": {"method": "r²SCAN", "program": "our DFT code", "energy_above_hull_meV_per_atom": 42, "magnetic_order": "none"}, "notes_on_the_results": {"notes": ["Within 1.5 eV of the Fermi level the density of states, per eV and atom and averaged over about 0.1 eV, is highest (4.07) at −1.45 eV. It stays above half of that from −1.58 to −1.38 eV, which reaches beyond those 1.5 eV. Within 1.5 eV of the Fermi level it is lowest (0.37) at −0.45 eV."]}, "run_times": {"this_property": ["Our DFT code, r²SCAN single point with density of states, 2 runs (12 atoms, 100 k-points, 567-point k-mesh for the density of states): 98 s to 1.7 min each on 16 vCPUs (AMD EPYC).", "Of these, the runs added for the analysis of the shells (methods run: r²SCAN) used 26 vCPU-minutes.", "Of these, the runs added for the analysis of the Fermi level (methods run: r²SCAN) used 27 vCPU-minutes.", "A calculation may also rest on runs that weren't added for it."]}}